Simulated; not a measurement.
{"material": "amorphous In₄₄Sn₂₉Zn₂₁W₆ oxide", "family": "amorphous oxide semiconductors", "design": {"base": "In", "second": "Zn", "second_percent": 21, "third": "Sn", "third_percent": 29, "fourth": "W", "fourth_percent": 6}, "nominal_atomic_percent": {"In": 16.73, "O": 61.98, "Sn": 11.03, "W": 2.28, "Zn": 7.98}, "method": "One cell of this glass, which learned potentials quenched from the melt and DFT then relaxed. One cell's values scatter about the glass's. Springs kept the hot anions from pairing. So fast a quench leaves more disorder than a real glass has, and the composition may really crystallise or unmix. VASP then calculated the cells in r²SCAN+rVV10 at one k-point, without spin. A cell counts as relaxed if no force is over 0.15 eV/Å. A learned potential proposes how the ions follow a strain or a field, and directions in which it slides are pinned. That can leave one cell's modulus a fifth too high. The moduli are Voigt's averages, an upper bound. Neighbours are counted within 1.32 times the cation's usual distance to its three nearest anions, and their means are over the cations. The mean bond length averages each kind of bond's median. The formation energy is from the elements' crystals and molecules, whose runs had their own cutoff and k-meshes, with no correction. The electrons' responses are plain r²SCAN's. ε∞ is from our DFT code, by perturbation theory on a 3×3×3 mesh, with the cells as VASP had relaxed them. The ions' part of κ is VASP's, with Born charges from a finite field at one k-point. The spectrum is VASP's, of independent electrons on a 3×3×3 mesh, with the empty bands raised by HSE06's shift. Tauc's line is fitted where α is 30,000 to 200,000 per cm, and no gap is given where it ends well below the cells' lowest transitions. The index is at 633 nm, from our DFT code's ε∞, with that spectrum's dispersion.", "check_against_measurements": {"summary": "Against measurements on dense films and bulk glasses of oxides and oxynitrides, this method's mean error, and its root-mean-square error in a change, were: density 1% low and 5% (45 cases); Young's modulus 18% low and 21% (29 cases); index 1% high and 3% (34 cases); dielectric constant κ 3% low and 37% (76 cases); Tauc gap 13% low and 23% (31 cases, and 1 with no value). Over amorphous materials of all sorts, they were 1% high and 2% for 50 bond lengths, and 1% high and 13% for 53 coordination numbers. No formation energy or thermal conductivity was compared. Those cases had ε∞ from VASP's finite field at one k-point, so the index and κ with our DFT code's ε∞ haven't been compared with measurements.", "properties": {"density": {"bar": "met", "least_change_taken_as_resolved": "12%"}, "Young's modulus": {"bar": "missed, with an error in a change of 21% (23% among films), against a bar of 11% and 64% for predicting no change", "least_change_taken_as_resolved": "26%"}, "refractive index": {"bar": "missed, with an error in a change of 4.1% among films, against a bar of 3.5% and 19% for predicting no change", "least_change_taken_as_resolved": "7%"}, "dielectric constant κ": {"bar": "missed, with an error in a change of 37% (45% among films), against a bar of 15% and 90% for predicting no change", "least_change_taken_as_resolved": "57%"}, "mean bond length": {"bar": "missed, with an error in a change of 2.7% among films, against a bar of 2% and 22% for predicting no change", "least_change_taken_as_resolved": "4%"}, "mean coordination number": {"bar": "missed, with an error in a change of 13% (15% among films), against a bar of 10% and 69% for predicting no change", "least_change_taken_as_resolved": "17%"}}}, "atoms_in_the_cell": {"In": 16, "O": 63, "Sn": 11, "W": 3, "Zn": 8}, "density_g_per_cm3": 6.54, "youngs_modulus_gpa": 87.506, "mean_coordination": 5.342, "mean_bond_length_angstrom": 2.078, "formation_energy_ev_per_atom": -1.768, "static_dielectric_constant": 15.388, "refractive_index": 2.142, "bulk_modulus_gpa": 102.764, "shear_modulus_gpa": 32.217, "electronic_dielectric_constant": 4.342, "hse06_gap_between_levels_at_gamma_ev": 2.624, "failures": [], "structure_from_the_learned_potential": {"cubic_cell_side_angstrom": 11.025, "positions_angstrom": {"In": [[6.772, 7.611, 6.021], [2.731, 2.752, 7.346], [7.767, 9.376, 2.918], [4.376, 4.139, 4.789], [9.433, 7.586, 8.777], [7.05, 5.909, 2.84], [1.452, 8.047, 0.623], [0.629, 2.145, 1.307], [9.752, 4.105, 3.374], [7.256, 7.764, 0.115], [3.223, 0.873, 9.81], [5.935, 4.985, 7.689], [9.231, 10.794, 8.659], [10.096, 5.602, 0.351], [4.948, 4.474, 0.25], [4.879, 10.897, 4.085]], "O": [[8.695, 6.694, 6.941], [3.075, 11.011, 5.036], [0.897, 6.192, 1.224], [5.643, 0.333, 6.086], [4.649, 9.316, 8.265], [4.787, 2.575, 10.011], [10.213, 0.72, 1.741], [3.372, 8.193, 1.502], [0.444, 6.689, 6.904], [4.677, 2.079, 3.787], [6.2, 7.054, 8.023], [2.827, 9.895, 10.577], [4.667, 3.503, 6.866], [6.185, 4.24, 3.639], [8.477, 2.726, 2.333], [1.76, 4.098, 8.706], [8.898, 0.976, 6.966], [5.277, 6.034, 5.68], [0.841, 9.468, 2.066], [3.704, 10.713, 2.306], [4.638, 5.418, 9.421], [2.43, 1.79, 0.43], [7.455, 0.52, 0.507], [8.819, 4.848, 5.228], [10.932, 6.25, 9.468], [4.921, 0.122, 10.976], [6.666, 0.729, 8.852], [0.136, 5.402, 4.55], [1.866, 1.385, 3.016], [6.118, 6.075, 1.015], [9.007, 5.603, 2.173], [8.093, 9.177, 9.449], [8.923, 10.319, 4.355], [7.464, 9.459, 6.726], [2.463, 3.375, 5.439], [7.24, 3.399, 7.503], [10.63, 3.516, 10.967], [4.715, 8.817, 5.418], [5.616, 2.34, 1.361], [3.177, 5.755, 3.97], [0.662, 3.706, 2.643], [1.991, 9.594, 7.344], [8.735, 8.723, 1.285], [5.91, 9.21, 1.759], [3.488, 4.055, 1.729], [8.508, 6.429, 10.263], [3.887, 0.982, 7.829], [1.46, 1.524, 8.619], [7.425, 3.005, 10.485], [10.301, 3.672, 7.497], [10.139, 7.921, 4.955], [7.495, 2.099, 5.051], [0.002, 9.045, 10.386], [0.425, 10.763, 4.792], [6.741, 0.215, 3.423], [7.209, 7.631, 3.973], [2.468, 7.426, 9.665], [5.287, 8.333, 10.505], [10.38, 9.27, 7.681], [1.954, 8.463, 4.762], [10.22, 2.445, 4.737], [9.923, 1.262, 9.868], [3.155, 6.683, 7.273]], "Sn": [[4.393, 7.388, 8.903], [6.712, 2.346, 3.145], [3.64, 2.04, 2.018], [1.89, 10.345, 3.467], [7.642, 0.107, 5.633], [3.829, 10.281, 6.753], [1.583, 6.034, 8.477], [0.019, 2.827, 9.106], [3.505, 7.171, 5.293], [0.465, 9.202, 6.01], [8.84, 3.014, 6.327]], "W": [[6.395, 1.563, 10.508], [4.414, 9.471, 0.776], [10.14, 6.302, 5.708]], "Zn": [[1.427, 9.394, 9.153], [1.115, 2.713, 4.388], [1.975, 5.232, 2.503], [10.24, 9.936, 0.941], [10.025, 0.747, 3.744], [5.803, 1.935, 7.363], [8.948, 1.911, 0.57], [6.513, 9.727, 8.456]]}}, "structure_relaxed_by_dft": {"cubic_cell_side_angstrom": 10.988, "positions_angstrom": {"In": [[6.774, 7.586, 6.02], [2.747, 2.763, 7.339], [7.767, 9.336, 2.915], [4.372, 4.114, 4.77], [9.385, 7.575, 8.756], [7.028, 5.889, 2.862], [1.441, 8.033, 0.601], [0.628, 2.143, 1.298], [9.719, 4.086, 3.344], [7.226, 7.721, 0.119], [3.205, 0.858, 9.775], [5.939, 4.968, 7.687], [9.178, 10.77, 8.643], [10.055, 5.604, 0.353], [4.965, 4.431, 0.249], [4.885, 10.81, 4.074]], "O": [[8.68, 6.665, 6.938], [3.068, 10.985, 5.012], [0.88, 6.195, 1.234], [5.632, 0.324, 6.071], [4.605, 9.278, 8.234], [4.758, 2.552, 9.955], [10.167, 0.727, 1.737], [3.356, 8.137, 1.495], [0.438, 6.798, 6.866], [4.666, 2.045, 3.795], [6.195, 7.042, 8.017], [2.801, 9.85, 10.563], [4.676, 3.501, 6.846], [6.156, 4.208, 3.61], [8.427, 2.749, 2.291], [1.751, 4.117, 8.655], [8.889, 0.987, 6.944], [5.287, 6.016, 5.655], [0.838, 9.447, 2.053], [3.703, 10.676, 2.293], [4.636, 5.39, 9.4], [2.428, 1.757, 0.438], [7.456, 0.507, 0.488], [8.752, 4.857, 5.184], [10.89, 6.238, 9.433], [4.918, 0.096, 10.909], [6.659, 0.728, 8.814], [0.197, 5.264, 4.671], [1.841, 1.379, 3.021], [6.101, 6.039, 1.029], [8.989, 5.617, 2.187], [8.056, 9.16, 9.455], [8.909, 10.264, 4.371], [7.447, 9.428, 6.74], [2.472, 3.369, 5.43], [7.248, 3.394, 7.502], [10.602, 3.531, 10.929], [4.708, 8.805, 5.372], [5.586, 2.274, 1.357], [3.195, 5.735, 3.925], [0.663, 3.71, 2.627], [1.965, 9.561, 7.305], [8.718, 8.662, 1.284], [5.897, 9.158, 1.776], [3.488, 4.022, 1.722], [8.454, 6.376, 10.216], [3.868, 0.98, 7.8], [1.443, 1.535, 8.598], [7.357, 3.033, 10.47], [10.263, 3.718, 7.454], [10.095, 7.829, 4.831], [7.468, 2.088, 5.034], [10.965, 9.04, 10.332], [0.417, 10.706, 4.806], [6.74, 0.204, 3.393], [7.178, 7.618, 3.975], [2.453, 7.398, 9.63], [5.269, 8.3, 10.474], [10.304, 9.252, 7.636], [1.953, 8.416, 4.731], [10.174, 2.44, 4.711], [9.858, 1.311, 9.81], [3.152, 6.669, 7.226]], "Sn": [[4.374, 7.354, 8.88], [6.69, 2.317, 3.134], [3.619, 2.014, 2.039], [1.874, 10.307, 3.471], [7.626, 0.098, 5.633], [3.799, 10.255, 6.728], [1.558, 6.05, 8.408], [0.014, 2.859, 9.063], [3.52, 7.144, 5.252], [0.442, 9.106, 5.985], [8.812, 3.009, 6.293]], "W": [[6.363, 1.548, 10.481], [4.397, 9.432, 0.79], [10.087, 6.256, 5.672]], "Zn": [[1.397, 9.391, 9.105], [1.104, 2.741, 4.388], [1.993, 5.219, 2.459], [10.191, 9.915, 0.939], [10.007, 0.729, 3.732], [5.799, 1.93, 7.334], [8.916, 1.947, 0.539], [6.464, 9.683, 8.465]]}}, "run_times": ["r²SCAN response to a field in our DFT code, 4 runs (97 to 102 atoms): 29 to 33 s each on one H100."]}